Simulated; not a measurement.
{"formula": "Y6Fe2Au", "space_group": "Immm", "property": "Bader charges", "method": {"name": "r²SCAN, with Bader's analysis of the density", "program": "our DFT code", "known_error": "In our tests on over 100 crystals, our DFT code's and VASP's mean charges of an element differed by 0.01 e in the median, and by about 0.3 e at most, in perchlorates, where our DFT code's match a calculation with all the electrons."}, "notes": ["Sites are numbered by element in the order of the structure's list, and are given only where an element's atoms differ by 0.05 e or more.", "A Bader charge is not an oxidation state: in a salt it's usually smaller, and in an alloy it also counts how the atoms share the space.", "Our own script averages the atoms' charges, and gives any maximum of the density on a bond between two like atoms of a non-metal or metalloid to those atoms.", "Electrons between the atoms, as in an electride, count as an atom's unless the density has a maximum there.", "The values leave out spin–orbit coupling.", "The remaining notes are on the crystal's structure and ground state.", "r²SCAN puts the magnetic metals Cr, Fe and Co too low in energy beside many of their compounds, so one that has been made can seem unstable, most of all where that element is among its competing phases.", "r²SCAN can give a metal moments that are too large, or that the real one lacks, and can choose the wrong order."], "values": {"mean_charges_e": {"Y": 1.08, "Fe": -1.86, "Au": -2.74}, "charges_of_unlike_sites_e": {"Y1": 0.9, "Y2": 1.14, "Y3": 1.2, "Fe1": -1.77, "Fe2": -1.96, "Au1": -2.82, "Au2": -2.66}, "mean_basin_volumes_Å3": {"Y": 21.5, "Fe": 27.9, "Au": 42.3}}, "structure": {"cell": {"a": 9.654, "b": 9.501, "c": 9.914}, "sites": [["Y", "8l", 0, 0.3042, 0.2448], ["Y", "8m", 0.2014, 0, 0.1806], ["Y", "8n", 0.2718, 0.319, 0], ["Fe", "4g", 0, 0.1219, 0], ["Fe", "4i", 0, 0, 0.3904], ["Au", "2b", 0, 0.5, 0.5], ["Au", "2d", 0.5, 0, 0.5]], "relaxed_in": "r²SCAN", "starting_structure": "a guess, made by putting other elements into a known structure and scaling its cell"}, "ground_state": {"method": "r²SCAN", "program": "our DFT code", "energy_above_hull_meV_per_atom": 90, "magnetic_order": "antiferromagnetic"}, "run_times": {"this_property": ["Our DFT code, r²SCAN single point with Bader charges (36 atoms, 96 k-points, spin-polarised): 7.0 min on 16 vCPUs (Intel Xeon)."]}}